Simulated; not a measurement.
{"series": "cyclo[C(CHC)CHCHCHCH]* → CHCHC(CHC)CHCH*, on the clean faces of conductors", "what_changes": "the face", "about": "These values are gathered from the members' own records, and the series may have further members that aren't given here. A pair of members is compared in the methods that have both. The methods disagree on it if two put it in opposite orders, each by more than any stated margin, and it's otherwise too close to tell if one is within that margin. Signs are counted likewise. A percentage is null where the mean size is within the margin. Agreement between methods doesn't show that they're right.", "quantities": [{"quantity": "the reaction's energy, in eV", "methods_and_checks": ["Plane-wave PAW DFT. rev-vdW-DF2 made the structures and vibrations, from starts that learned potentials proposed, and r²SCAN+rVV10, optB88-vdW and RPBE are single points on those structures. optB88-vdW is close kin to rev-vdW-DF2, so their agreement shows little, and RPBE has no dispersion, so it binds large fragments too weakly. A star marks what is adsorbed. Each fragment is alone in its cell on a clean face, where a film that grows is crowded and rough. Energies are electronic, with no zero-point energy unless they say so. Against 9 binding energies of H, O and small molecules on Ru, Rh and Ir, derived from measurements, the mean absolute error was 0.33 eV (29% of the mean size) in rev-vdW-DF2, 0.49 (43%) in r²SCAN+rVV10, 0.33 (29%) in optB88-vdW and 0.29 (25%) in RPBE. In rev-vdW-DF2, all of them were too strong. RPBE's error is mostly that of NH₃ and two alkanes, which it binds too weakly or not at all. In rev-vdW-DF2, 7 differences between them of over 0.2 eV (0.61 on average) were 25% off, and 100% had the right sign. So rev-vdW-DF2 missed our pass mark (0.2 eV and 25%, with differences under 50% off and 85% right in sign). Trends between faces are barely tested. No measured case had a halogen, a precursor or a large ligand, or was on Mo or a compound."], "members": [{"member": "Co(0001)", "note": "cyclo[C(CHC)CHCHCHCH]* changes the cell's moment by -3.5 μB in rev-vdW-DF2, but by -1.3 in r²SCAN+rVV10, so their magnetic states may differ. CHCHC(CHC)CHCH* changes the cell's moment by -4.5 μB in rev-vdW-DF2, but by -1.7 in r²SCAN+rVV10, so their magnetic states may differ.", "rev-vdW-DF2": 0.28, "r²SCAN+rVV10": 0.35, "optB88-vdW": 0.39, "RPBE": 0.52}, {"member": "Ni(111)", "rev-vdW-DF2": 0.7, "r²SCAN+rVV10": 0.56, "optB88-vdW": 0.79, "RPBE": 0.88}], "agreement": {"margin": 0.05, "all methods but RPBE": {"on_each_member's_sign": {"agree": 2, "disagree": 0}, "on_each_pair's_order": {"agree": 1, "disagree": 0}}, "all methods": {"on_each_member's_sign": {"agree": 2, "disagree": 0}, "on_each_pair's_order": {"agree": 1, "disagree": 0}}, "r²SCAN+rVV10 against rev-vdW-DF2": {"on_each_member's_sign": {"agree": 2, "disagree": 0}, "on_each_pair's_order": {"agree": 1, "disagree": 0}, "mean_difference": -0.035, "mean_absolute_difference_as_percent_of_the_mean_size": 21.4, "mean_absolute_difference_in_changes_between_members_as_percent_of_their_mean_size": 50.0}, "optB88-vdW against rev-vdW-DF2": {"on_each_member's_sign": {"agree": 2, "disagree": 0}, "on_each_pair's_order": {"agree": 1, "disagree": 0}, "mean_difference": 0.1, "mean_absolute_difference_as_percent_of_the_mean_size": 20.4, "mean_absolute_difference_in_changes_between_members_as_percent_of_their_mean_size": 4.8}, "RPBE against rev-vdW-DF2": {"on_each_member's_sign": {"agree": 2, "disagree": 0}, "on_each_pair's_order": {"agree": 1, "disagree": 0}, "mean_difference": 0.21, "mean_absolute_difference_as_percent_of_the_mean_size": 42.9, "mean_absolute_difference_in_changes_between_members_as_percent_of_their_mean_size": 14.3}}}, {"quantity": "the barrier, as the rise from the reactants to the highest of them, the top and the products, in eV", "methods_and_checks": ["Plane-wave PAW DFT. rev-vdW-DF2 made the structures and vibrations, from starts that learned potentials proposed, and r²SCAN+rVV10, optB88-vdW and RPBE are single points on those structures. optB88-vdW is close kin to rev-vdW-DF2, so their agreement shows little, and RPBE has no dispersion, so it binds large fragments too weakly. A star marks what is adsorbed. Each fragment is alone in its cell on a clean face, where a film that grows is crowded and rough. Energies are electronic, with no zero-point energy unless they say so. Against 15 barriers of small molecules on Ru, Rh, Ir and NiAl, derived from measurements (three are those of functionals that match molecular beams, one of them RPBE), the mean absolute error was 0.41 eV (46% of the mean size) in rev-vdW-DF2, 0.50 (55%) in r²SCAN+rVV10, 0.35 (39%) in optB88-vdW and 0.16 (18%) in RPBE. On average rev-vdW-DF2 put the 7 from the gas 0.56 eV (77%) too low, the 5 splittings on the surface 0.29 eV (31%) too low and the 3 recombinations 0.28 eV (22%) too high. In rev-vdW-DF2, 29 differences between them of over 0.2 eV (0.87 on average) were 58% off, and 86% had the right sign. So rev-vdW-DF2 missed our pass mark (0.2 eV and 25%, with differences under 50% off and 85% right in sign). RPBE met it. Trends between faces are barely tested. No measured case had a halogen, a precursor or a large ligand, or was on Mo or a silicide."], "members": [{"member": "Co(0001)", "note": "cyclo[C(CHC)CHCHCHCH]* changes the cell's moment by -3.5 μB in rev-vdW-DF2, but by -1.3 in r²SCAN+rVV10, so their magnetic states may differ. CHCHC(CHC)CHCH* changes the cell's moment by -4.5 μB in rev-vdW-DF2, but by -1.7 in r²SCAN+rVV10, so their magnetic states may differ. The top changes the cell's moment by -3.9 μB in rev-vdW-DF2, but by -1.6 in r²SCAN+rVV10, so their magnetic states may differ.", "rev-vdW-DF2": 0.84, "r²SCAN+rVV10": 0.9, "optB88-vdW": 0.94, "RPBE": 1.0}, {"member": "Ni(111)", "rev-vdW-DF2": 0.99, "r²SCAN+rVV10": 1.05, "optB88-vdW": 1.06, "RPBE": 1.11}], "agreement": {"margin": 0.05, "all methods but RPBE": {"on_each_member's_sign": {"agree": 2, "disagree": 0}, "on_each_pair's_order": {"agree": 1, "disagree": 0}}, "all methods": {"on_each_member's_sign": {"agree": 2, "disagree": 0}, "on_each_pair's_order": {"agree": 1, "disagree": 0}}, "r²SCAN+rVV10 against rev-vdW-DF2": {"on_each_member's_sign": {"agree": 2, "disagree": 0}, "on_each_pair's_order": {"agree": 1, "disagree": 0}, "mean_difference": 0.06, "mean_absolute_difference_as_percent_of_the_mean_size": 6.6, "mean_absolute_difference_in_changes_between_members_as_percent_of_their_mean_size": 0.0}, "optB88-vdW against rev-vdW-DF2": {"on_each_member's_sign": {"agree": 2, "disagree": 0}, "on_each_pair's_order": {"agree": 1, "disagree": 0}, "mean_difference": 0.085, "mean_absolute_difference_as_percent_of_the_mean_size": 9.3, "mean_absolute_difference_in_changes_between_members_as_percent_of_their_mean_size": 20.0}, "RPBE against rev-vdW-DF2": {"on_each_member's_sign": {"agree": 2, "disagree": 0}, "on_each_pair's_order": {"agree": 1, "disagree": 0}, "mean_difference": 0.14, "mean_absolute_difference_as_percent_of_the_mean_size": 15.3, "mean_absolute_difference_in_changes_between_members_as_percent_of_their_mean_size": 26.7}}}]}